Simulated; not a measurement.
{"formula": "NaAsTe2", "space_group": "C2", "property": "relaxed structure and formation energy", "method": {"name": "r²SCAN+rVV10", "program": "dft", "known_error": "On compounds with a large volume per atom in our tests, it missed measured formation enthalpies by 0.06 eV per atom and volumes by 1.7% on average. Its competing phases and elements may have used any of our builds. Put on one zero, their energies agreed within 0.13 meV per atom in nine of ten, but about one magnetic run in fifty ended in another state."}, "notes": ["A learned potential took the relaxation's first steps, and DFT finished it. No distortion of lower symmetry was looked for, except any that an order of spins or orbitals brings, so the crystal may be unstable against one.", "The values with spin–orbit coupling rest on a further run, with no atom moved. All the others leave it out.", "The hull is built from a list of measured and predicted phases of these elements, in the same method. Most of those were relaxed by a learned potential and then loosely by DFT, which in a few left the potential's cell as it was.", "A label such as Te1 counts that element's sites, in the structure's order.", "The formation energy is relative to bcc Na, grey As and trigonal Te.", "Without spin–orbit coupling, a narrow gap in r²SCAN+rVV10 of a compound of Sb, Te, Hg or Tl can be too wide as well as too narrow.", "With spin–orbit coupling a gap in r²SCAN+rVV10 is usually too narrow, so it needn't be nearer the real one than the gap without."], "caution": "Some of these results are doubtful; see the notes after them.", "values": {"formation_energy_eV_per_atom": -0.422, "energy_above_hull_meV_per_atom": 26, "cohesive_energy_eV_per_atom": 2.72, "band_gap_eV": 0.66, "gap_is_direct": false, "least_direct_gap_eV": 0.91, "density_g_per_cm3": 4.88, "volume_Å3_per_atom": 30.06, "magnetic_order": "none", "formation_energy_with_spin_orbit_eV_per_atom": -0.42, "band_gap_with_spin_orbit_eV": 0.52, "least_direct_gap_with_spin_orbit_eV": 0.82, "dimensions_of_bonding": 3, "is_polar": true, "nearest_neighbours_Å": {"As–Te": 2.61, "Na–Te": 3.06}, "neighbours": {"Na": "6 Te at 3.06 to 3.49 Å [NaTe₆ octahedron, uneven bonds, angles 78 to 99°]", "As": "3 Te (1 at 2.61, 1 at 2.68 and 1 at 2.80 Å)", "Te1": "1 As at 2.61 Å and 3 Na (2 at 3.06 and 1 at 3.26 Å)", "Te2": "2 As at 2.68 and 2.80 Å (97° apart) and 3 Na (1 at 3.16, 1 at 3.19 and 1 at 3.49 Å)"}, "lowest_mixture_of_other_formulas": [{"formula": "NaTe3", "space_group": "P-3c1", "share_of_atoms": 0.6, "formation_energy_eV_per_atom": -0.471, "structure_is_from": "the Materials Project"}, {"formula": "As", "share_of_atoms": 0.25}, {"formula": "Na2Te", "space_group": "Fm-3m", "share_of_atoms": 0.15, "formation_energy_eV_per_atom": -1.104, "structure_is_from": "the Materials Project"}], "energy_above_that_mixture_meV_per_atom": 26}, "structure": {"cell": {"a": 13.513, "b": 6.054, "c": 6.326, "beta": 111.69}, "sites": [["Na", "4c", 0.1381, 0, 0.3878], ["As", "4c", 0.1415, 0.4816, 0.9542], ["Te", "4c", 0.1053, 0.5, 0.3316], ["Te", "4c", 0.1377, 0.044, 0.8856]], "relaxed_in": "r²SCAN+rVV10", "before_relaxation": {"source": "a calculated one from the Alexandria database", "space_group": "C2", "cell": {"a": 13.732, "b": 6.14, "c": 6.494, "beta": 111.58}, "sites": [["Na", "4c", 0.1388, 0, 0.3862], ["As", "4c", 0.139, 0.4853, 0.9513], ["Te", "4c", 0.1027, 0.4995, 0.323], ["Te", "4c", 0.1404, 0.0508, 0.8852]]}}, "notes_on_the_results": {"notes": ["With a gap as narrow as this crystal's, r²SCAN+rVV10 can put the wrong valley lowest, as it does in Ge.", "Another structure of this formula, one built by analogy with a form of NaAsS₂, in space group P2_1/c, lies 9 meV per atom above the crystal.", "The relaxed crystal is itself among the listed phases, one from Alexandria.", "No moments survive from a start with parallel spins.", "The band gap is indirect, from a point near k = (0.36, 0, 0.05) to a point near k = (1, 0.43, −0.5). The least direct gap lies at a point near k = (1, 0.42, −0.5). Here k is in the reciprocal axes of the conventional cell."]}, "run_times": {"relaxation_and_ground_state": ["The learned potential PET-MAD, first guess at the structure, which DFT may not use (8 atoms): 10 s on 4 vCPUs (AMD EPYC).", "r²SCAN+rVV10 single point, 2 runs (8 atoms, 48 k-points): 7 s and 12 s (spin-polarised) on 4 vCPUs.", "r²SCAN+rVV10 relaxation, 2 runs (8 atoms, 48 k-points): 25 s (6 steps) and 37 s (8 steps) on 4 vCPUs (Intel Xeon).", "r²SCAN+rVV10 relaxation (8 atoms, 180 k-points, 8 steps): 5 s on one H100 GPU.", "r²SCAN+rVV10 single point with band energies, 2 runs (8 atoms, 96 k-points): 14 s (bands at 141 k-points) and 16 s (bands at 56 k-points) on 16 vCPUs.", "r²SCAN+rVV10 single point with band energies (8 atoms, 96 k-points, bands at 33 k-points): 34 s on 4 vCPUs (Intel Xeon Platinum 8259CL).", "r²SCAN+rVV10+SOC single point with band energies (8 atoms, 48 k-points, bands at 13 k-points): 18 s on 16 vCPUs (AMD EPYC).", "r²SCAN+rVV10+SOC single point with band energies (8 atoms, 48 k-points, with a search for the band edges over many further k-points): 3 s on one H100 GPU.", "Together these used 21 vCPU-minutes and 8 s of an H100."]}}